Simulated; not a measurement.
{"property": "core-level binding energies and their shifts (XPS)", "surface": "hydroxylated wurtzite ZnO(0001), with 5.6 bridging OH per nm²", "species": "What this step leaves on the surface.", "step": "First ligand exchange, on hydroxylated wurtzite ZnO(0001), with 5.6 bridging OH per nm²: ZrCp(NMe₂)₃ binds at O–H and loses NMe₂ as HNMe₂", "equation": "O–H* + ZrCp(NMe₂)₃ → O–Zr(C₅H₅)(NMe₂)₂* + HNMe₂", "notation": "A star marks what is bound to the surface. Cp is cyclopentadienyl and NMe₂ is dimethylamido.", "molecules": ["ZrCp(NMe₂)₃, (cyclopentadienyl)tris(dimethylamido)zirconium", "HNMe₂, dimethylamine"], "structure_from": "r²SCAN+rVV10 in our DFT code relaxed it, after a search with a learned potential. In that functional the step's energy is -3.23 eV, where a negative one is downhill. That doesn't show that the step occurs, and the product may have lower forms.", "series": ["Core levels after a step on several surfaces: ZrCp(NMe₂)₃ binds at X–H and loses NMe₂ as HNMe₂, changing the surface", "Core levels after a step on hydroxylated wurtzite ZnO(0001), with 5.6 bridging OH per nm²: a precursor of Zr binds at O–H and loses NMe₂ as HNMe₂, changing the rest of the precursor"], "slab": "The slab was cut from the bulk crystal, with 4 bilayers, of which the lowest 2 are held. It has one OH for every two top Zn, at places that were sought with the learned potential PET-MAD and ranked in r²SCAN+rVV10. Its back has H on half of the O, which fills its bands. Here its cell has 54 O, 48 Zn, 28 H, Zr, 9 C and 2 N in all, on 1.08 nm², which makes 0.92 of the added species per nm². The slab is undoped, so the field of the crystal's spontaneous polarisation isn't screened by carriers.", "definition": "A binding energy is the energy that takes one electron out of that atom's core shell, with the other electrons relaxed and the nuclei held, as in the main line of an X-ray photoelectron spectrum (XPS). It counts from the clean face's vacuum level, with the substrate's own lines held where they are on the clean face, as spectra are aligned in practice. A measured spectrum counts from the sample's Fermi level, and so lies several eV lower, so it's the distances between the lines here, the substrate's included, that compare with one. A shift is this line less the other, so that a positive one is a higher binding energy. Its initial-state part is the change in the depth of the shell's Kohn–Sham level without a hole, and its final-state part is the rest, which is negative where the hole is better screened. Satellites, multiplets and vibrations are left out.", "method": "Plane-wave PAW DFT in VASP 6.6.1, in r²SCAN, HSE06 and PBEsol, all on that one structure, with a cutoff of 450 eV, real-space projectors, Gaussian smearing of 0.05 eV, the Γ point, and the Coulomb kernel cut off across the vacuum. The PAW files are O, Zn, H, Zr_sv, C and N_GW. Each energy is the difference of two self-consistent total energies, with and without the hole (ΔSCF). The hole is spherical and has no spin, and the rest of the core is frozen. The runs have no spin. The electron leaves the slab. Our own classical correction turns the thin slab, with a hole in every cell, into a thick solid with one hole. It treats the hole as a charge in a layered dielectric (after Komsa and Pasquarello, Phys. Rev. Lett. 110, 095505, 2013), whose permittivity is the slab's own answer to a field in r²SCAN. With a hole the bands' fillings are held, with few or no empty bands, so VASP's warnings of too few bands and of their order are expected. The energy is minimised until a step gains under 3 meV, or for at most 16 steps (twice, if those still gain over 30), in PBEsol from the ground state's orbitals, and then in each other functional from the last one's. That aims at the state which grows out of the ground state, though where the hole pulls an empty level down, electrons can drift into it. Charges are Bader's, from critic2, and count the hole's own. They're only a rough guide to a shift, since a hole makes its atom's basin swell, and the border between two atoms of one element moves easily. So a species' gain of Bader electrons overstates what the hole draws from the slab, most of all where its atom is bonded to the surface. A bond here is a distance within about 0.4 Å of the sum of two covalent radii.", "scale": "The calculation gives only differences, so each functional is made to match one measured line of each element, which no shift depends on: Zr 3d5/2 at 178.8 eV from the Fermi level in zirconium (as given by the X-Ray Data Booklet), with HSE06 made to match r²SCAN on ZrCl4 gas instead; N 1s at 405.52 eV in NH3 gas (as given by Jana and Herbert, 2023); C 1s at 290.84 eV in CH4 gas (as given by Wang and Chong, 2025); O 1s at 539.9 eV in H2O gas (as given by Ozaki et al., 2016); Zn 2p3/2 at 1021.8 eV from the Fermi level in zinc (as given by the X-Ray Data Booklet), with HSE06 made to match r²SCAN on ZnMe2 gas instead. ", "known_errors": "Our lab check was on OH, water and small molecules on oxides, half of them on TiO₂. r²SCAN missed 14 measured shifts between two lines of one element in one sample by 0.30 eV on average, or 11% of their mean size (HSE06 by 0.31 eV and PBEsol by 0.29 eV), and by 1.1 at most, and had the right sign in 14 of the 14 of 0.2 eV or more. It missed 4 distances between lines of unlike elements by 0.34 eV on average, or 0.16% (HSE06 by 0.26 eV and PBEsol by 0.53 eV), and by 0.5 at most. That met our own marks. It had no case like this one, with such a species on this sort of substrate, so these values' errors may be larger. A transition metal's own line in a compound is less sure: r²SCAN missed 6 measured shifts of Ti, Cr, Fe and Co between gases by 0.45 eV on average, or 18% (HSE06 by 0.30 eV). The scale of Zr and Zn is set in a metallic crystal, and carries over to other materials less well. On such scales r²SCAN's binding energies of gases were off from measurements by -0.1 to +0.1 eV for Sn, -1.2 to -0.3 eV for Ti, -1.1 to -0.3 eV for Cr, +0.3 to +0.4 eV for Fe and +0.2 to +0.9 eV for Co (at most 0.3%), and no other element was tested. A distance between such a line and another element's has that error too, and shifts between like compounds should be surer. On the molecules by which we chose the PAW files, r²SCAN's shifts differed on average from those of all-electron PySCF, whose whole core relaxes, by 0.05 eV for Zr (2%; 4 molecules; 0.05 eV in the final-state part alone), 0.04 eV for N (1%; 8 molecules; 0.02 eV in the final-state part alone), 0.05 eV for C (1%; 10 molecules; 0.03 eV in the final-state part alone), 0.03 eV for O (2%; 8 molecules; 0.05 eV in the final-state part alone) and 0.14 eV for Zn (6%; 3 molecules; 0.29 eV in the final-state part alone). In tests on a few insulators and semiconductors, a line moved by 0.03 eV on average and 0.16 at most with the holes twice as far apart, at the same coverage (21 holes, in PBEsol); by 0.03 eV on average and 0.10 at most with a thicker slab (9 holes, in PBEsol); by 0.01 eV on average and 0.08 at most with a finer k-mesh (15 holes, in PBEsol); by 0.03 eV on average and 0.13 at most with a cutoff of 600 eV and exact projectors (9 holes, in r²SCAN). Between our thin slabs of one compound, the distance of the substrate's own lines from each other varies by up to about 0.4 eV (0.7 in SrTiO₃). No shift of a surface species from a free molecule was checked against measurements, and such a one also has the error of the face's vacuum level. The lines are for this coverage, and include the field of the species in the other cells. In three PBEsol tests outside metals, a quarter of the coverage moved a line by 0.14 to 0.37 eV, or 14 to 27% of the species' change to the vacuum level. A line also depends on its structure: bonds 0.02 Å shorter moved one molecule's Hf 4f by 0.22 eV.", "doubts_on_the_structure": ["Each line's atom is described by its bonds in the structure that was used."], "not_calculated": "The lines of 1 further sort of atom in or beside the species.", "substrate": {"about": "Its own lines are of a hole on one atom near the clean slab's middle, which is only 5 Å under its outermost atoms, moved by their initial-state shifts to the mean of that element's atoms there.", "doubt": "This polar slab has a field of its own, which tilted the inner levels by about 0.14 eV a bilayer in a PBEsol test of one ending. That lowers the top's lines against the substrate's own by roughly 0.2 eV, which isn't taken out, and can be most of a shift.", "binding_energy_eV": {"Zn 2p3/2": {"r²SCAN": 1024.07, "HSE06": 1024.06, "PBEsol": 1024.09}, "O 1s": {"r²SCAN": 533.28, "HSE06": 533.11, "PBEsol": 533.52}}, "standard_deviation_of_those_atoms'_levels_in_r²SCAN_eV": {"Zn": 0.13, "O": 0.07}, "electronic_permittivity_in_the_slab's_middle_in_r²SCAN": 4.5, "change_of_the_vacuum_level_from_the_clean_face's_in_r²SCAN_eV": 1.36}, "lines": [{"line": "Zr 3d5/2", "atom": "Zr1", "which_is": "Zr in C9H17N2Zr, bonded to 2 N and 5 C, and to 2 O of the surface", "atoms_like_it_with_itself": 1, "bond_lengths_ang": {"N": [2.43, 2.46], "C": [2.58, 2.58, 2.58, 2.59, 2.61], "surface O": [1.87, 2.06]}, "height_over_the_clean_face's_outermost_heavy_atom_ang": 1.6, "binding_energy_eV": {"r²SCAN": 183.86, "HSE06": 183.78, "PBEsol": 183.62}, "shifts": [{"from": "free ZrCp(NMe2)3's Zr bonded to 3 N and 5 C", "eV": {"r²SCAN": -1.6, "HSE06": -1.62, "PBEsol": -1.57}, "initial-state_part_in_r²SCAN_eV": -0.82, "final-state_part_in_r²SCAN_eV": -0.78}], "in_r²SCAN": {"bader_charge_without_and_with_the_hole_e": [2.4, 2.33], "species'_gain_of_bader_electrons_with_the_hole": 0.49, "correction_for_the_hole's_images_already_included_eV": 3.39}}, {"line": "N 1s", "atom": "N2", "which_is": "N in C9H17N2Zr, bonded to 2 C and Zr, and to Zn of the surface", "atoms_like_it_with_itself": 2, "bond_lengths_ang": {"C": [1.47, 1.47], "Zr": [2.46], "surface Zn": [2.06]}, "height_over_the_clean_face's_outermost_heavy_atom_ang": 0.9, "binding_energy_eV": {"r²SCAN": 400.95, "HSE06": 400.96, "PBEsol": 401.16}, "shifts": [{"from": "free ZrCp(NMe2)3's N bonded to 2 C and Zr (the mean of 3 such atoms, at 402.79 eV in r²SCAN, which lie from 402.59 to 402.92)", "eV": {"r²SCAN": -1.84, "HSE06": -1.85, "PBEsol": -1.83}, "initial-state_part_in_r²SCAN_eV": -0.75, "final-state_part_in_r²SCAN_eV": -1.09}], "in_r²SCAN": {"bader_charge_without_and_with_the_hole_e": [-1.22, -1.18], "species'_gain_of_bader_electrons_with_the_hole": 0.25, "range_of_the_like_atoms'_initial-state_shifts_from_this_one_eV": [0.0, 0.07], "correction_for_the_hole's_images_already_included_eV": 3.27}}, {"line": "C 1s", "atom": "C3", "which_is": "C in C9H17N2Zr, bonded to 3 H and N", "atoms_like_it_with_itself": 4, "bond_lengths_ang": {"H": [1.09, 1.1, 1.11], "N": [1.47]}, "height_over_the_clean_face's_outermost_heavy_atom_ang": 1.4, "binding_energy_eV": {"r²SCAN": 288.22, "HSE06": 288.23, "PBEsol": 288.2}, "shifts": [{"from": "free ZrCp(NMe2)3's C bonded to 3 H and N", "eV": {"r²SCAN": -2.59, "HSE06": -2.58, "PBEsol": -2.6}, "initial-state_part_in_r²SCAN_eV": -1.36, "final-state_part_in_r²SCAN_eV": -1.23}], "in_r²SCAN": {"bader_charge_without_and_with_the_hole_e": [0.28, -0.8], "species'_gain_of_bader_electrons_with_the_hole": 0.16, "range_of_the_like_atoms'_initial-state_shifts_from_this_one_eV": [-0.05, 0.34], "correction_for_the_hole's_images_already_included_eV": 3.3}}, {"line": "C 1s", "atom": "C4", "which_is": "C in C9H17N2Zr, bonded to H, 2 C and Zr", "atoms_like_it_with_itself": 5, "bond_lengths_ang": {"H": [1.08], "C": [1.41, 1.42], "Zr": [2.58]}, "height_over_the_clean_face's_outermost_heavy_atom_ang": 3.7, "binding_energy_eV": {"r²SCAN": 287.68, "HSE06": 287.76, "PBEsol": 287.77}, "shifts": [{"from": "free ZrCp(NMe2)3's C bonded to H, 2 C and Zr", "eV": {"r²SCAN": -2.15, "HSE06": -2.19, "PBEsol": -2.12}, "initial-state_part_in_r²SCAN_eV": -1.33, "final-state_part_in_r²SCAN_eV": -0.82}], "in_r²SCAN": {"bader_charge_without_and_with_the_hole_e": [-0.17, -1.27], "species'_gain_of_bader_electrons_with_the_hole": 0.23, "range_of_the_like_atoms'_initial-state_shifts_from_this_one_eV": [-0.01, 0.09], "correction_for_the_hole's_images_already_included_eV": 3.64}}, {"line": "O 1s", "atom": "O5", "which_is": "surface O bonded to H and Zn, and to Zr of the species", "atoms_like_it_with_itself": 1, "bond_lengths_ang": {"H": [1.02], "Zn": [1.98], "species Zr": [2.06]}, "hydrogen_bonds": ["donated to O, 1.59 Å from the H"], "height_over_the_clean_face's_outermost_heavy_atom_ang": 0.6, "binding_energy_eV": {"r²SCAN": 533.78, "HSE06": 533.68, "PBEsol": 533.87}, "shifts": [{"from": "the substrate's own line", "eV": {"r²SCAN": 0.5, "HSE06": 0.56, "PBEsol": 0.34}, "initial-state_part_in_r²SCAN_eV": -0.24, "final-state_part_in_r²SCAN_eV": 0.74}], "in_r²SCAN": {"bader_charge_without_and_with_the_hole_e": [-1.35, -0.83], "correction_for_the_hole's_images_already_included_eV": 3.23}}, {"line": "Zn 2p3/2", "atom": "Zn6", "which_is": "surface Zn bonded to 3 O, and to N of the species", "atoms_like_it_with_itself": 2, "bond_lengths_ang": {"O": [1.97, 2.0, 2.02], "species N": [2.06]}, "height_over_the_clean_face's_outermost_heavy_atom_ang": -1.1, "binding_energy_eV": {"r²SCAN": 1024.11, "HSE06": 1024.13, "PBEsol": 1024.09}, "shifts": [{"from": "the substrate's own line", "eV": {"r²SCAN": 0.04, "HSE06": 0.07, "PBEsol": 0.0}, "initial-state_part_in_r²SCAN_eV": 0.1, "final-state_part_in_r²SCAN_eV": -0.06}], "in_r²SCAN": {"bader_charge_without_and_with_the_hole_e": [1.24, 1.8], "correction_for_the_hole's_images_already_included_eV": 3.09}}, {"line": "O 1s", "atom": "O7", "which_is": "surface O bonded to Zn, and to Zr of the species", "atoms_like_it_with_itself": 1, "bond_lengths_ang": {"Zn": [1.9], "species Zr": [1.87]}, "height_over_the_clean_face's_outermost_heavy_atom_ang": 0.6, "binding_energy_eV": {"r²SCAN": 532.33, "HSE06": 532.18, "PBEsol": 532.55}, "shifts": [{"from": "the substrate's own line", "eV": {"r²SCAN": -0.95, "HSE06": -0.93, "PBEsol": -0.98}, "initial-state_part_in_r²SCAN_eV": -1.0, "final-state_part_in_r²SCAN_eV": 0.05}], "in_r²SCAN": {"bader_charge_without_and_with_the_hole_e": [-1.19, -0.74], "correction_for_the_hole's_images_already_included_eV": 3.28}}, {"line": "O 1s", "atom": "O8", "which_is": "surface O bonded to H and Zn", "atoms_like_it_with_itself": 1, "bond_lengths_ang": {"H": [0.96], "Zn": [1.93]}, "hydrogen_bonds": ["accepted from O, 1.59 Å from the H"], "height_over_the_clean_face's_outermost_heavy_atom_ang": 0.6, "binding_energy_eV": {"r²SCAN": 533.76, "HSE06": 533.66, "PBEsol": 533.87}, "shifts": [{"from": "the substrate's own line", "eV": {"r²SCAN": 0.49, "HSE06": 0.54, "PBEsol": 0.34}, "initial-state_part_in_r²SCAN_eV": -0.61, "final-state_part_in_r²SCAN_eV": 1.1}], "in_r²SCAN": {"bader_charge_without_and_with_the_hole_e": [-1.29, -0.81], "correction_for_the_hole's_images_already_included_eV": 3.16}}], "agreement_of_the_functionals": {"shifts_whose_sign_they_agree_on": 7, "shifts_whose_sign_they_disagree_on": 0, "other_shifts_within_0.1_eV_of_zero_in_one_or_more": 1, "their_mean_span": "0.09 eV, or 7% of the shifts' mean size"}, "clean_face's_top_atoms'_binding_energies_in_r²SCAN_eV": ["O bonded to H and 3 Zn, 0.0 Å deep: 534.63", "Zn bonded to 5 O, 1.1 Å deep: 1024.53", "Zn bonded to 4 O, 1.4 Å deep: 1024.38", "O bonded to 4 Zn, 1.7 Å deep: 533.29", "O bonded to 4 Zn, 2.1 Å deep: 533.06"], "structure": {"about": "In Å, with z along the outward normal. The atoms with lines are numbered, and the rest of the species and the slab's nearest atoms follow.", "cell_ang": [[11.174, 0.0, 0.0], [-5.587, 9.677, 0.0], [0.0, 0.0, 25.0]], "atoms": ["Zr1 0.00 0.00 0.00", "N2 -1.54 1.80 -0.65", "C3 0.91 -3.28 -0.10", "C4 0.50 1.29 2.18", "O5 -1.50 -1.05 -0.94", "Zn6 -1.61 2.27 -2.65", "O7 1.28 0.99 -0.94", "O8 -2.10 -3.58 -0.98", "C 1.41 0.22 2.15", "C 0.68 -0.99 2.29", "C -0.69 -0.66 2.43", "C -0.80 0.75 2.35", "H 0.75 2.33 2.07", "H 2.48 0.30 2.00", "H 1.10 -1.98 2.33", "H -1.50 -1.36 2.55", "H -1.71 1.31 2.43", "C -2.93 1.53 -0.24", "C -1.14 3.08 -0.03", "H -3.03 1.45 0.85", "H -3.63 2.30 -0.58", "H -3.24 0.56 -0.66", "H -1.74 3.92 -0.41", "H -1.28 3.07 1.06", "H -0.09 3.28 -0.24", "C 2.69 -1.75 -0.36", "N 1.27 -1.97 -0.65", "H 2.99 -0.74 -0.67", "H 3.34 -2.49 -0.85", "H 2.90 -1.83 0.72", "H 1.48 -4.09 -0.60", "H 1.15 -3.37 0.96", "H -0.15 -3.48 -0.23", "H -3.03 -3.77 -0.83", "H -1.76 -2.03 -0.84", "Zn 1.25 0.96 -2.85", "Zn -1.70 -3.87 -2.85", "O -0.62 0.80 -3.51", "Zn -1.63 -0.77 -2.90", "O -0.81 3.91 -3.47", "O -3.51 2.39 -3.33", "Zn 1.16 -2.25 -2.67", "O -5.69 2.92 -1.47", "H 0.02 5.58 -0.65", "Zn 4.06 -0.69 -2.94", "Zn -4.56 0.80 -2.81", "H -5.97 3.37 -0.66", "H 5.59 -0.58 -0.68", "Zn -1.55 5.64 -2.89", "O -3.50 5.65 -3.21", "O 5.69 -0.67 -1.63", "Zn -4.56 4.01 -2.81", "O 0.15 5.68 -1.59", "O 2.18 -0.70 -3.42", "O -3.56 -3.85 -3.53", "O -0.61 -2.34 -3.50", "O 2.13 2.67 -3.34"]}, "run_times": ["the ground state of a slab in VASP, in PBEsol and then r²SCAN and then HSE06, with its answer to a field (142 atoms): 2,306 s on 16 vCPUs (AMD EPYC).", "a core hole of a slab in VASP, in PBEsol and then r²SCAN and then HSE06, 8 runs (142 atoms): 1,243 to 2,160 s each on 16 vCPUs (AMD EPYC, Intel Xeon)."]}